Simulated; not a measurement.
{"formula": "Cu6GeMoS8", "space_group": "F-43m", "property": "electric field gradients and quadrupole couplings", "method": {"name": "r²SCAN", "program": "dft", "known_error": "In our tests on 74 crystals, 83 quadrupole couplings of various elements lay typically 10% from the measured ones, and within 25% four times in five, though small ones can be far off."}, "notes": ["The gradients are for atoms at rest. Vzz is the tensor's principal value of largest size. A coupling is the size of eQVzz/h, for the isotope's tabulated quadrupole moment Q (Stone, IAEA, INDC(NDS)-0833, 2021). A site's number counts its element's sites in the structure's order.", "The remaining notes are on the crystal's structure and ground state.", "r²SCAN puts Cu's and Ag's filled d levels too high, so such a compound's gap is typically 0.6 to 1.1 eV too narrow, and can close."], "caution": "The crystal's structure or ground state is in some doubt; see the notes after the results.", "structure": {"cell": {"a": 10.503}, "sites": [["Cu", "24f", 0.2492, 0, 0], ["Ge", "4c", 0.25, 0.25, 0.25], ["Mo", "4d", 0.75, 0.75, 0.75], ["S", "16e", 0.1264, 0.1264, 0.1264], ["S", "16e", 0.6263, 0.6263, 0.6263]], "relaxed_in": "r²SCAN", "starting_structure": "a calculated one, made by putting other elements into a structure from the Materials Project or the Crystallography Open Database and relaxing it with the learned potential PET-OMat"}, "values": {"sites": {"Cu": {"Vzz_1e21_V_per_m2": -4.77, "asymmetry": 0.5, "Vzz_axis": "along ⟨110⟩", "isotope": "63Cu", "quadrupole_coupling_size_MHz": 25.4, "highest_NQR_line_MHz": 13.2}, "Ge": {"Vzz_1e21_V_per_m2": 0.0}, "Mo": {"Vzz_1e21_V_per_m2": 0.0}, "S1": {"Vzz_1e21_V_per_m2": 12.6, "asymmetry": 0.0, "isotope": "33S", "quadrupole_coupling_size_MHz": 21.2, "highest_NQR_line_MHz": 10.6}, "S2": {"Vzz_1e21_V_per_m2": 0.43, "asymmetry": 0.0, "isotope": "33S", "quadrupole_coupling_size_MHz": 0.724, "highest_NQR_line_MHz": 0.362}}}, "ground_state": {"method": "r²SCAN", "program": "dft", "energy_above_hull_meV_per_atom": 47, "magnetic_order": "none"}, "notes_on_the_results": {"notes": ["By Löwdin's projections, Cu's d orbitals hold 9.73 electrons, and dxy + dx²−y² − (dxz + dyz)/2 − dz² is −0.05, with z along the axis of Vzz. These counts move charge from anions to cations, so they compare only between sites with like neighbours, and to about 0.03 electron. A positive imbalance makes Vzz more positive, but uneven p orbitals, which aren't counted, often outweigh it.", "The remaining notes are on the crystal's structure and ground state.", "The crystal lies 47 meV per atom above another structure of this formula, one built by analogy with a form of Cu₆GeWS₈, in space group P6_3mc."]}, "run_times": {"this_property": ["r²SCAN single point with electric field gradients (16 atoms, 5×5×5 k-mesh): 14 s on 4 vCPUs (AMD EPYC).", "r²SCAN single point (16 atoms, 5×5×5 k-mesh): 20 s on 4 vCPUs (AMD EPYC).", "Together these used 2.3 vCPU-minutes."]}}